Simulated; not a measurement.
{"formula": "Sc3IrO7", "space_group": "C222_1", "property": "refractive index and optical absorption", "method": {"name": "r²SCAN by independent particles, moved to HSE06's gap, without excitons, local fields, phonons or spin–orbit coupling", "program": "dft", "known_error": "We have no test on magnets, and in our tests on 54 other crystals with direct gaps over 1.2 eV, it missed the refractive index measured below the gap by 3% on average."}, "notes": ["Spin–orbit coupling, which is left out, may change the gap and this spectrum.", "The onsets share the error of HSE06's gap. In our one test on a magnet of a 4d or 5d metal HSE06's gap was about 2 eV wider than the measured one, and in 44 magnetic insulators of 3d metals it missed by 0.7 eV on average.", "The remaining notes are on the crystal's structure and ground state.", "The ground state's band edges weren't searched for again with spin–orbit coupling, so its gap with that may be too wide. The ground state's two gaps alone don't show whether spin–orbit coupling has inverted the bands.", "The magnetic orders were compared without spin–orbit coupling, which is strong on Ir, and can change which is lowest.", "r²SCAN can choose the wrong magnetic order, or give one to a crystal that really has none."], "caution": "Some of these results are doubtful; see the notes after them.", "values": {"refractive_index_at_long_wavelengths": 2.47, "electronic_permittivity": 6.09, "refractive_index_at_589_nm": 2.67, "refractive_index_at_589_nm_by_polarisation": {"along a": 2.82, "along b": 2.53, "along c": 2.72}, "birefringence_at_long_wavelengths": 0.078, "birefringence_at_589_nm": 0.281, "abbe_number": null, "onset_of_direct_absorption_at_1_per_μm_eV": 1.71, "onset_above_band_gap_eV": 0.11, "onset_of_direct_absorption_at_10_per_μm_eV": 2.02, "direct_absorption_at_589_nm_per_μm": 15, "efficiency_of_an_ideal_solar_cell_0.5_μm_thick_by_direct_absorption_percent": 27.7}, "structure": {"cell": {"a": 7.155, "b": 9.945, "c": 6.954}, "sites": [["Sc", "4a", 0.034, 0, 0], ["Sc", "8c", 0.2325, 0.2648, 0.7546], ["Ir", "4a", 0.5014, 0, 0], ["O", "4b", 0, 0.1316, 0.25], ["O", "4b", 0, 0.5849, 0.25], ["O", "4b", 0, 0.8605, 0.25], ["O", "8c", 0.1943, 0.3695, 0.0352], ["O", "8c", 0.2104, 0.3756, 0.4725]], "relaxed_in": "r²SCAN", "starting_structure": "a calculated one from the Alexandria database"}, "ground_state": {"method": "r²SCAN", "program": "dft", "energy_above_hull_meV_per_atom": 62, "magnetic_order": "antiferromagnetic"}, "notes_on_the_results": {"notes": ["Every transition is moved up by 1.17 eV, which makes the least direct gap 1.61 eV, as in HSE06. That is also its band gap, to within 0.02 eV.", "The transition across r²SCAN's least direct gap is forbidden or nearly so: its Kane energy 2|p|²/m is under 0.01 eV. No transition at that point up to 3.0 eV higher has a mean Kane energy of 1 eV.", "Some polarisation reaches 1 per μm at 1.65 eV, and at 1.78 eV all of them do, a spread of 0.13 eV. By axis, it is first reached at 1.78 eV along a, 1.65 eV along b and 1.71 eV along c.", "Up to 9 eV, the mean ε₂, smoothed, has peaks of 3.8 at 2.5 eV, 3.2 at 3.2 eV and 7.3 at 8.0 eV.", "Light of 589 nm lies above the direct gap, so the index there is the real part of a complex one, which we haven't tested and which can change fast with the wavelength. The mean index doesn't rise from 656 nm to 486, where it is 2.78 and 2.13, so it has no Abbe number.", "Sunlight (AM1.5G) offers 25.3 mA/cm² above the band gap of 1.61 eV, of which a film 500 nm thick on a mirror, with no reflection at its front, absorbs 23.0. With only the radiative loss of a perfect absorber with that gap, a film's efficiency would be 27.7%. That is as uncertain as the absorption near the edge.", "The shift exceeds the gap that it corrects, so the strength of the absorption near the edge is uncertain. Where that absorption is strong, the index is uncertain too, even at long wavelengths. In a magnet one shift for all transitions is crude, and those within an ion's own shell, which colour many such crystals, are missing. If p, d or f levels of Ir form a band edge, spin–orbit coupling mixes them, which can brighten a weak or forbidden transition, though not one that parity forbids, and can shrink the spread between polarisations.", "HSE06 can hold up moments and open a false gap in a compound of a 4d or 5d metal that is really a metal, as many ruthenates and molybdates are.", "The remaining notes are on the crystal's structure and ground state.", "Without a U, the gap in r²SCAN of a compound with moments on an open d shell can be several times too narrow.", "By the formula's charges, its Ir has four 5d electrons, and in an octahedron spin–orbit coupling usually leaves such an ion with no moment (J = 0). So the real crystal may well have no moments on Ir, and no order of them. In our tests K₂OsBr₆ and Ba₂YIrO₆ kept their moments even with the coupling, though both are really non-magnetic (Warzanowski et al., doi:10.1103/PhysRevB.108.125120, 2023; and Hammerath et al., arXiv:1707.06027, 2017)."]}, "run_times": {"this_property": ["HSE06 single point with band energies (44 atoms, 3×3×3 k-mesh, bands at 8 k-points, spin-polarised): 2.2 min on 32 vCPUs (AMD EPYC).", "r²SCAN single point with independent-particle optics, 2 runs (44 atoms, 90 k-points, spin-polarised): 2.6 min (1 k-point for the optics, 130 empty bands) and 46 min (195 empty bands) on 16 vCPUs (AMD EPYC).", "Together these used 14 vCPU-hours."]}}